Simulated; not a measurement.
{"formula": "Cs2LiScCl6", "space_group": "R-3m", "property": "point defect", "of": {"defect": "Li on Sc's site", "site": ["Sc", "3a", 0, 0, 0]}, "method": {"name": "r²SCAN+rVV10 supercell at one k-point, searched from several starting structures in PBEsol, corrected for its size, and set against HSE06's band edges", "program": "VASP 6.6.1, with our DFT code for the band edges and the permittivity, and pydefect 0.10.1 for the correction", "known_error": "This sort of defect wasn't checked systematically, but donors' levels deeper than 0.1 eV were 0.4 eV from measured ones on average, and anion vacancies' 0.6 eV, and localised holes were up to 0.8 eV too deep; formation energies were 0.5 eV off for Schottky and Frenkel pairs, nearly all in halides, and a like calculation of neutral oxygen vacancies was 0.8 eV off."}, "notes": ["Charges from +2 to −2 were calculated, in a supercell of 60 atoms whose images lie 12.5 Å apart. There, at one mean-value k-point, away from Γ, VASP relaxed 18 defect structures with PBEsol, and then, with r²SCAN+rVV10, the best at each charge that the defect held. A relaxation stops, often at its first step in the second functional, once it is predicted to gain under 4 meV more in the first or 8 meV in the second, and that gain is counted. One that runs out of steps may have up to 50 meV left. The size correction (after Kumagai and Oba) uses a static permittivity of 7.4 to 8.5 by axis. Of two sites it is on the one that is lowest at a charge of −2, by 0.19 eV in PBEsol. Its other charges were started only there, and on another site its levels may differ.", "This Li has no valence electron left to give once the defect's charge is −2, so at 0 the further holes are on the host's atoms. Only the nearest neighbours are listed, so longer bonds may be left out. HSE06 often makes so wide a gap too narrow, by a few tenths of an eV or, in the widest, by over 2 eV, so levels may lie further from one edge or both than is given, and one just inside the true gap may be missed. The edges' error also passes into the formation energies of charged states, and of those with a shallow or localised carrier.", "The remaining notes are on the crystal's structure and ground state.", "The gap of a halide in r²SCAN+rVV10 is typically 25 to 35% too narrow, by our tests."], "caution": "Some of these results are doubtful; see the notes after them.", "values": {"host_band_gap_eV": 5.41, "stable_charges": [0, -1, -2], "further_charges_may_be_stable": true, "transition_levels": [{"charges": "0/-1", "above_valence_band_eV": null, "below_conduction_band_eV": null}, {"charges": "-1/-2", "above_valence_band_eV": 2.36, "below_conduction_band_eV": 3.06, "kind": "hole localised at the defect"}], "formation_energy_with_fermi_level_at_valence_band_top_eV": {"0": 3.11, "-1": 3.65, "-2": 6.01}, "formation_energy_with_fermi_level_in_mid_gap_eV": 0.6, "growth_for_these_energies": {"favours_the_defect": "most", "chemical_potentials_from_elements_at_0_K_eV": {"Li": -3.05, "Sc": -7.46}, "in_equilibrium_with": ["Cl₂ gas at 1000 K and 1 bar", "solid LiCl from the Materials Project", "solid Cs₃Li₂Cl₅ from the Materials Project"]}, "opposite_growth": {"chemical_potentials_from_elements_at_0_K_eV": {"Li": -0.91, "Sc": 0.0}, "in_equilibrium_with": ["elemental Sc", "solid Cs₃Sc₂Cl₉ from the Materials Project"], "adds_to_formation_energy_eV": 5.32}, "unpaired_electrons": {"0": 0, "-1": 1, "-2": 0}, "capture_of_a_carrier": {"charge_before": -1, "captures": "electron", "zero_phonon_line_eV": 3.06, "relaxation_energy_eV": 1.66, "mean_phonon_energy_meV": 30, "huang_rhys_factor": 54.9, "classical_barrier_to_nonradiative_capture_eV": 0.3, "emission_peak_if_radiative_eV": 1.4, "emission_width_at_300_K_eV": 0.73}}, "structure": {"cell": {"a": 7.224, "c": 35.647}, "sites": [["Cs", "6c", 0, 0, 0.1261], ["Cs", "6c", 0, 0, 0.2893], ["Li", "6c", 0, 0, 0.4109], ["Sc", "3a", 0, 0, 0], ["Sc", "3b", 0, 0, 0.5], ["Cl", "18h", 0.1588, 0.8412, 0.4583], ["Cl", "18h", 0.1627, 0.8373, 0.0401]], "relaxed_in": "r²SCAN+rVV10", "starting_structure": "a measured one from the Crystallography Open Database"}, "ground_state": {"method": "r²SCAN+rVV10", "program": "our DFT code", "energy_above_hull_meV_per_atom": 0, "magnetic_order": "none"}, "notes_on_the_results": {"notes": ["Aligned by the mean electrostatic potential, HSE06's valence-band top lies 0.57 eV below r²SCAN+rVV10's, and its conduction-band bottom 0.54 eV above r²SCAN+rVV10's, whose gap is 4.31 eV with the supercell's settings. Unless it is said below, a deep level stays put while those edges move, so its depth changes by that edge's shift.", "The level (0/−1) isn't settled, since if the localised hole comes out too deep, it comes out too near the valence band. The crossing (0/−2) doesn't depend on that, and lies 1.45 eV above the valence-band top. At the level (−1/−2) the hole is localised on a pair of Cl that were 3.64 Å apart. Its energy is taken from the orbital that it empties, in the distorted cell with that orbital filled, since r²SCAN would spread it out, and moves with the valence-band top from r²SCAN to HSE06.", "At a charge of −2, it has 6 Cl at 2.57 to 2.61 Å, where Sc had 6 Cl at 2.49 Å. At a charge of 0, it has 4 Cl at 2.27 to 2.60 Å, where Sc had 6 Cl at 2.49 Å (of which 2 Cl are now 2.80 Å away), and lies 0.6 Å off the site, and 2 Cl atoms have moved 0.8 Å off their sites, and two Cl have formed a bond of 1.98 Å. At a charge of −1 the defect has the localised hole. It is shared by two Cl, which close from 3.64 to 2.75 Å and hold 48% of its orbital each.", "At a charge of −1 the defect can capture an electron from the conduction-band bottom, which frees 3.06 eV. The atoms then move, by 6.8 amu^½ Å in mass-weighted distance, and give 1.66 eV to phonons, so the emission peaks at 1.40 eV. Of that relaxation, 0.35 eV is the correction for the cell's size, mostly for the ions' polarisation beyond it. The motion and its forces are only those within the cell. By the forces that set off that motion, the phonons' mean energy is 30 meV, and so the Huang–Rhys factor is 55. That makes the band 0.53 eV wide at half its height in the cold, and 0.73 eV at 300 K. The two states' parabolas cross 0.30 eV up, which is the classical barrier to capture without light. Any error in HSE06's gap passes into these energies. Stiff modes rule the phonons' mean energy, so the Huang–Rhys factor is a lower bound. The electron is taken from its band's edge, though by this method it first traps itself in this crystal, by 0.75 eV, which would lower the zero-phonon line by as much. In our tests in GaN, this method's emission peaks were 0.15 to 0.9 eV too low.", "At a charge of +1, r²SCAN+rVV10's own state would be stable. It is left out, since this method can't put a further hole's energy on the same footing as the trapped first one's, so the defect may well turn positive.", "These further numbers aren't settled. A state at a charge of +1 isn't counted, since this method can't put a further, loosely held hole on the same footing as the trapped first one. If it is counted, then by r²SCAN+rVV10's own states, at +2, +1, 0, −1 and −2, without the trapped one, (+1/0) lies 0.58 eV above the valence-band top.", "By this method a hole also traps itself in the perfect crystal, by 0.81 eV, so no more than the rest of its depth binds it to the defect.", "These numbers aren't settled, and are only for information. Counted from the valence-band top, the runs put the level (0/−1) at 0.54 eV.", "Cl₂ is taken as no richer than at 1000 K and 1 bar, and all else is at 0 K. With the Fermi level less than 2.41 eV below the conduction-band bottom its energy is below zero, so it would form until it had pushed the Fermi level back."]}, "run_times": {"this_property": ["Our DFT code, r²SCAN single point, 2 runs (20 atoms): 8 s (25 k-points) and 22 s (108 k-points) on 4 vCPUs (AMD EPYC).", "Our DFT code, r²SCAN single point with band energies (20 atoms, 25 k-points, bands at 26 k-points): 11 s on 16 vCPUs (AMD EPYC).", "Our DFT code, r²SCAN single point with band energies (20 atoms, 25 k-points, bands at 3 k-points): 10 s on 4 vCPUs (AMD EPYC).", "Our DFT code, HSE06 single point (20 atoms, 16 k-points): 31 s on 16 vCPUs (AMD EPYC).", "Our DFT code, r²SCAN single point with band energies (20 atoms, 32 k-points, bands at 4 k-points): 24 s on 4 vCPUs (Intel Xeon).", "Our DFT code, r²SCAN DFPT Γ-point phonons, permittivity and Born charges with their ground state (20 atoms, 25 k-points, further k-points of its own for the field's response): 31 s on 16 vCPUs (AMD EPYC).", "pydefect, finite-size charge corrections, 22 runs: 2 to 3 s each on 4 vCPUs (AMD EPYC), summing to 53 s.", "Its runs, timed or not, include those on the perfect crystal, and any on an element, but not those behind its hull of competing phases."]}}